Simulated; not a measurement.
{"formula": "Tl3Np3ZrS8", "space_group": "R-3m", "property": "refractive index and optical absorption", "method": {"name": "r²SCAN+rVV10 by independent particles, moved to HSE06's gap, without excitons, local fields, phonons or spin–orbit coupling", "program": "dft", "known_error": "In our test on PbTe, whose gap spin–orbit coupling nearly closes, this method falsely made it a solar cell of 28% efficiency."}, "notes": ["Spin–orbit coupling, which is left out, splits a partly filled f shell, and may change the gap and this spectrum markedly.", "The onsets share the error of HSE06's gap. We have no test on such magnets, and in our tests on four magnetic dioxides of actinides HSE06 missed the measured gap by 0.3 eV on average.", "Coordinates of k are in the reciprocal axes of the conventional cell.", "The remaining notes are on the crystal's structure and ground state.", "A partly filled 5f shell has several states in r²SCAN, and a calculation can end in one that is up to 0.1 eV per atom above the lowest, with another gap and another ranking of the magnetic orders.", "The ground state's moments on neptunium are the spins alone, without the orbital moments that spin–orbit coupling brings. The real moments on neptunium, and their order, may be quite different, or they may vanish.", "r²SCAN puts the filled 5f levels of neptunium too high and the empty ones too low, so the real gap may be much wider than r²SCAN's.", "With spin–orbit coupling a gap in r²SCAN+rVV10 is usually too narrow, so it needn't be nearer the real one than the gap without.", "r²SCAN+rVV10 can choose the wrong magnetic order, or give one to a crystal that really has none."], "caution": "Some of these results are doubtful; see the notes after them.", "structure": {"cell": {"a": 8.034, "c": 22.322}, "sites": [["Tl", "9d", 0.5, 0, 0.5], ["Np", "9e", 0.5, 0, 0], ["Zr", "3a", 0, 0, 0], ["S", "6c", 0, 0, 0.2655], ["S", "18h", 0.1556, 0.8444, 0.0649]], "relaxed_in": "r²SCAN+rVV10", "starting_structure": "a calculated one from the Alexandria database"}, "values": {"refractive_index_at_long_wavelengths": 2.87, "electronic_permittivity": 8.26, "refractive_index_at_589_nm": 3.15, "refractive_index_at_589_nm_by_polarisation": {"across c": 3.36, "along c": 2.84}, "birefringence_at_long_wavelengths": 0.441, "birefringence_at_589_nm": 0.522, "abbe_number": null, "onset_of_direct_absorption_at_1_per_μm_eV": 0.97, "onset_above_band_gap_eV": 0.09, "onset_of_direct_absorption_at_10_per_μm_eV": 1.73, "direct_absorption_at_589_nm_per_μm": 23, "efficiency_of_an_ideal_solar_cell_0.5_μm_thick_by_direct_absorption_percent": 25.2}, "ground_state": {"method": "r²SCAN+rVV10", "program": "dft", "energy_above_hull_meV_per_atom": 45, "magnetic_order": "ferromagnetic", "kind_of_order_is_decided_in_this_method": false}, "notes_on_the_results": {"notes": ["Spin–orbit coupling takes much of r²SCAN+rVV10's gap, so this spectrum, which lacks it, may be far from the real one.", "Every transition is moved up by 0.68 eV, which makes the least direct gap 0.88 eV, as in HSE06. That is also its band gap.", "The transition across r²SCAN+rVV10's least direct gap, at the zone-boundary point k = (0, 0, 1.5), is weak: its Kane energy 2|p|²/m is 0.10 eV, as a mean over polarisations (0.15 across c and 0.00 along c). That is summed over the 2 transitions within about 0.03 eV of the lowest. The first transition at that point whose mean Kane energy is 1 eV or more lies 1.16 eV higher.", "Some polarisation reaches 1 per μm at 0.92 eV, and at 2.02 eV all of them do, a spread of 1.11 eV. By axis, it is first reached at 0.92 eV across c and 2.02 eV along c. In between, the strongest absorption falls back to 1.3 per μm, at 1.21 eV.", "Up to 8 eV, the mean ε₂, smoothed by 0.1 eV, has peaks of 6.7 at 2.2 eV and 9.1 at 6.6 eV.", "Light of 589 nm lies above the direct gap, so the index there is the real part of a complex one, which we haven't tested and which can change fast with the wavelength. The mean index doesn't rise from 656 nm to 486, where it is 3.30 and 2.36, so it has no Abbe number.", "Sunlight (AM1.5G) offers 52.1 mA/cm² above the band gap of 0.88 eV, of which a film 500 nm thick on a mirror, with no reflection at its front, absorbs 46.1. With only the radiative loss of a perfect absorber with that gap, a film's efficiency would be 25.2%. That is as uncertain as the absorption near the edge.", "The shift exceeds the gap that it corrects, so the strength of the absorption near the edge is uncertain. Where that absorption is strong, the index is uncertain too, even at long wavelengths. In a magnet one shift for all transitions is crude, and those within an ion's own shell, which colour many such crystals, are missing. With Tl and Np, spin–orbit coupling could lower the edge by anything from almost nothing to about 1.2 eV, and no value from this spectrum is corrected for that. If p, d or f levels of Tl and Np form a band edge, spin–orbit coupling mixes them, which can brighten a weak or forbidden transition, though not one that parity forbids, and can shrink the spread between polarisations. r²SCAN+rVV10 misplaces the f levels of Np, so the transitions from or to them are unreliable.", "The remaining notes are on the crystal's structure and ground state.", "The magnetic order is undecided, since the lowest states are too close to rank with confidence.", "The gap depends on the order: in r²SCAN+rVV10 and on the same k-points, another state, with opposed spins and no net moment, has a gap that is 0.07 eV wider."]}, "run_times": {"this_property": ["HSE06 single point with band energies, 3 runs (15 atoms, 25 k-points, bands at 3 k-points, spin-polarised): 11 to 14 min each on 16 vCPUs (Intel Xeon), summing to 38 min.", "PBEsol+U single point, 2 runs (15 atoms, 2×2×2 k-mesh, spin-polarised): 30 s to 2.7 min each on 4 vCPUs (Intel Xeon).", "PBEsol+U search for the lowest filling of the orbitals (15 atoms, 2×2×2 k-mesh, spin-polarised, light settings): 3.9 min on 4 vCPUs (Intel Xeon).", "r²SCAN+rVV10 single point with independent-particle optics, 2 runs (15 atoms, 100 k-points, spin-polarised): 4.3 min (1 k-point for the optics, 61 empty bands) and 11 min (116 empty bands, k·p interpolation between the k-points) on 16 vCPUs (Intel Xeon).", "Together these used 15 vCPU-hours."]}}